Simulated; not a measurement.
{"formula": "LaNb6Sn6", "space_group": "P6/mmm", "property": "electric field gradients and quadrupole couplings", "method": {"name": "r²SCAN", "program": "dft", "known_error": "In our tests on 74 crystals, 83 quadrupole couplings of various elements lay typically 10% from the measured ones, and within 25% four times in five, though small ones can be far off."}, "notes": ["The gradients are for atoms at rest. Vzz is the tensor's principal value of largest size. A coupling is the size of eQVzz/h, for the isotope's tabulated quadrupole moment Q (Stone, IAEA, INDC(NDS)-0833, 2021). A site's number counts its element's sites in the structure's order.", "Spin–orbit coupling is left out, which can move the gradients at and beside Sn. In our tests it moved some heavy elements' by next to nothing, and Bi's in Bi₂Se₃ by over half."], "caution": "Some of these results are doubtful; see the notes after them.", "values": {"sites": {"La": {"Vzz_1e21_V_per_m2": -3.59, "asymmetry": 0.0, "isotope": "139La", "quadrupole_coupling_size_MHz": 17.9, "highest_NQR_line_MHz": 3.83}, "Nb": {"Vzz_1e21_V_per_m2": -10.2, "asymmetry": 0.96, "Vzz_axis": "at right angles to c", "isotope": "93Nb", "quadrupole_coupling_size_MHz": 78.9, "highest_NQR_line_MHz": 12.1}, "Sn1": {"Vzz_1e21_V_per_m2": -17.8, "asymmetry": 0.0}, "Sn2": {"Vzz_1e21_V_per_m2": -26.1, "asymmetry": 0.0}, "Sn3": {"Vzz_1e21_V_per_m2": 13.8, "asymmetry": 0.0}}}, "structure": {"cell": {"a": 5.822, "c": 9.64}, "sites": [["La", "1a", 0, 0, 0], ["Nb", "6i", 0.5, 0, 0.251], ["Sn", "2c", "1/3", "2/3", 0], ["Sn", "2d", "1/3", "2/3", 0.5], ["Sn", "2e", 0, 0, 0.3338]], "relaxed_in": "r²SCAN", "starting_structure": "a guess, made by putting other elements into another crystal's structure, and relaxing or resizing it with learned potentials"}, "ground_state": {"method": "r²SCAN", "program": "dft", "energy_above_hull_meV_per_atom": 0, "magnetic_order": "none"}, "notes_on_the_results": {"notes": ["By Löwdin's projections, Nb's d orbitals hold 4.35 electrons, and dxy + dx²−y² − (dxz + dyz)/2 − dz² is −0.19, with z along the axis of Vzz. These counts move charge from anions to cations, so they compare only between sites with like neighbours, and to about 0.03 electron. A positive imbalance makes Vzz more positive, but uneven p orbitals, which aren't counted, often outweigh it.", "At La, Sn1, Sn2 and Sn3, a coarser mesh of k-points may change the gradient by up to a quarter, or by 0.04 × 10²¹ V/m² where it is small.", "Where the asymmetry is near 1, Vzz's sign and axis say little."]}, "run_times": {"this_property": ["r²SCAN single point with electric field gradients (13 atoms, 847 k-points): 11 s on 16 vCPUs (AMD EPYC).", "r²SCAN single point with electric field gradients (13 atoms, 405 k-points): 17 s on 4 vCPUs (AMD EPYC).", "r²SCAN single point (13 atoms, 405 k-points): 25 s on 4 vCPUs (AMD EPYC).", "Together these used 5.7 vCPU-minutes."]}}